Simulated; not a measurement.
{"formula": "Y2In3PuTe6", "space_group": "C2/m", "property": "magnetic ground state among collinear orders", "method": {"name": "r²SCAN+rVV10", "program": "dft", "known_error": "On compounds of Ce, Yb and the actinides in our tests, it told rightly whether a magnet has a net moment or is an antiferromagnet in 29 of 41, and gave moments to 30 of 43 that have no magnetic order."}, "notes": ["The moments are spins alone, and a site's is that within a sphere whose radius is about 0.4 of its atom's shortest bond.", "The values with spin–orbit coupling rest on a further run, with no atom moved and the spins started along c. All the others leave it out. A small change in an actinide's spin doesn't show that the coupling matters little.", "A partly filled 5f shell has several states in r²SCAN, and a calculation can end in one that is up to 0.1 eV per atom above the lowest, with another gap and another ranking of the magnetic orders.", "The moments on plutonium are the spins alone, without the orbital moment, which opposes the spin and is usually as large or larger. The real moments on plutonium, and their order, may be quite different, or they may vanish. With five 5f electrons plutonium's real moment is about 1 μB at most, and with six it is zero, so a larger spin here doesn't mean a larger real moment."], "caution": "Some of these results are doubtful; see the notes after them.", "values": {"magnetic_order": "antiferromagnetic", "kind_of_order_is_decided_in_this_method": true, "net_moment_μB_per_formula_unit": 0.0, "site_moments_μB": {"Pu": [5.04, -5.04]}, "with_spin_orbit": {"sizes_of_spin_moments_μB": {"Pu": 4.83}}, "without_it_on_the_same_k_points": {"sizes_of_spin_moments_μB": {"Pu": 5.04}}}, "structure": {"cell": {"a": 7.661, "b": 13.212, "c": 8.368, "beta": 107.65}, "sites": [["Y", "4g", 0, 0.1669, 0], ["In", "2c", 0, 0, 0.5], ["In", "4h", 0, 0.3339, 0.5], ["Pu", "2b", 0, 0.5, 0], ["Te", "4i", 0.2347, 0, 0.2222], ["Te", "8j", 0.2443, 0.3307, 0.2238]], "relaxed_in": "r²SCAN+rVV10", "starting_structure": "a calculated one from the Alexandria database"}, "ground_state": {"method": "r²SCAN+rVV10", "program": "dft", "energy_above_hull_meV_per_atom": 32}, "notes_on_the_results": {"notes": ["By their coarse meshes of k-points, the list's energies can be several meV off.", "Spins are opposed in all of the Pu–Pu pairs at 7.64 Å and in none at 7.66 Å. With its spins parallel, the net moment is 5.09 μB per formula unit, which counts the spin outside the spheres too.", "This is the lowest state found from six collinear starts. The list's distances and energies, per Pu, are from rougher runs with fewer k-points, on the structure relaxed from parallel spins. With the two compared states relaxed and with the full k-points, this state lies 10.5 meV per Pu below parallel spins. The list leaves out further states, from −8.4 up.", "The ground state's band edges weren't searched for again with spin–orbit coupling, so its gap with that may be too wide.", "In r²SCAN+rVV10, a gap as narrow as this crystal's is often half the real one, or less."]}}